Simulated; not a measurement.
{"formula": "CaCoIr", "space_group": "Imma", "property": "electric field gradients and quadrupole couplings", "method": {"name": "r²SCAN", "program": "dft", "known_error": "These runs use the DFT code's usual PAW data, as the ground state did."}, "notes": ["The gradients are for atoms at rest. Vzz is the tensor's principal value of largest size. A coupling is the size of eQVzz/h, for the isotope's tabulated quadrupole moment Q (Stone, IAEA, INDC(NDS)-0833, 2021).", "Spin–orbit coupling is left out, which can move the gradients at and beside Ir. In our tests it moved some heavy elements' by next to nothing, and Bi's in Bi₂Se₃ by over half.", "The gradients are those of the magnetic state, whose order, uneven filling of the orbitals or slight distortion can give a site a gradient or an asymmetry that the structure's symmetry forbids. Where it makes a site's atoms differ, the largest is given. An NQR line leaves out the hyperfine field of that order, which would split it.", "The remaining notes are on the crystal's structure and ground state.", "r²SCAN puts the magnetic metals Cr, Fe and Co too low in energy beside many of their compounds, so one that has been made can seem unstable, most of all where that element is among its competing phases.", "r²SCAN can give a metal moments that are too large, or that the real one lacks, and can choose the wrong order."], "caution": "Some of these results are doubtful; see the notes after them.", "values": {"sites": {"Ca": {"Vzz_1e21_V_per_m2": 1.38, "asymmetry": 0.55, "isotope": "43Ca", "quadrupole_coupling_size_MHz": 1.37, "highest_NQR_line_MHz": 0.283}, "Co": {"Vzz_1e21_V_per_m2": -3.63, "asymmetry": 0.56, "isotope": "59Co", "quadrupole_coupling_size_MHz": 36.8, "highest_NQR_line_MHz": 7.63}, "Ir": {"Vzz_1e21_V_per_m2": -22.6, "asymmetry": 0.2, "Vzz_axis": "at 47° to its shortest bond (to Co)", "isotope": "191Ir", "quadrupole_coupling_size_MHz": 445, "highest_NQR_line_MHz": 224}}}, "structure": {"cell": {"a": 5.301, "b": 5.379, "c": 7.114}, "sites": [["Ca", "4e", 0, 0.25, 0.627], ["Co", "4c", 0.25, 0.25, 0.25], ["Ir", "4a", 0, 0, 0]], "relaxed_in": "r²SCAN", "starting_structure": "a calculated one from the Alexandria database"}, "ground_state": {"method": "r²SCAN", "program": "dft", "energy_above_hull_meV_per_atom": 37, "magnetic_order": "antiferromagnetic"}, "notes_on_the_results": {"notes": ["By Löwdin's projections in the DFT code, Ir's d orbitals hold 8.13 electrons, and dxy + dx²−y² − (dxz + dyz)/2 − dz² is +0.31, with z along the axis of Vzz. These counts move charge from anions to cations, so they compare only between sites with like neighbours, and to about 0.03 electron. A positive imbalance makes Vzz more positive, but uneven p orbitals, which aren't counted, often outweigh it.", "The gradient at Ir is less sure than the known error says.", "At Ca and Co, a coarser mesh of k-points may change the gradient by up to a quarter, or by 0.04 × 10²¹ V/m² where it is small."]}, "run_times": {"this_property": ["r²SCAN single point with electric field gradients (6 atoms, 16×16×16 k-mesh, spin-polarised): 3.5 min on 16 vCPUs (Intel Xeon).", "r²SCAN single point with electric field gradients on a coarser k-mesh as a check (6 atoms, 12×12×12 k-mesh, spin-polarised): 5.4 min on 4 vCPUs (Intel Xeon).", "r²SCAN single point (6 atoms, 1,008 k-points, spin-polarised): 50 s on 16 vCPUs (AMD EPYC).", "Together these used 90 vCPU-minutes."]}}